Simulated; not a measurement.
{"formula": "ZnIn2Te3S", "space_group": "P1", "property": "band gap", "method": {"name": "HSE06, without phonons or spin–orbit coupling, but for the values that name the coupling", "program": "dft", "known_error": "In our tests on 150 semiconductors to which it gave 1 to 4 eV, HSE06 missed the measured gap by 0.3 eV on average, and was up to about 1 eV too narrow in ionic ones."}, "notes": ["The change that spin–orbit coupling makes to the gap is from HSE06 made self-consistent with it.", "In our tests on 16 gaps under 4 eV, HSE06 with the coupling was 0.2 eV narrower than measured on average, and it can be 1 eV narrower in an ionic crystal."], "values": {"band_gap_eV": 1.7, "gap_type": "direct", "valence_top_at": "Γ", "conduction_bottom_at": "Γ", "least_direct_gap_eV": 1.7, "band_gap_with_spin_orbit_eV": 1.48, "least_direct_gap_with_spin_orbit_eV": 1.48}, "structure": {"cell": {"a": 5.999, "b": 6.02, "c": 7.331, "alpha": 65.91, "beta": 65.92, "gamma": 89.04}, "sites": [["Zn", "1a", 0, 0, 0], ["In", "1a", 0.5282, 0.4681, 0.0057], ["In", "1a", 0.7731, 0.2366, 0.5255], ["Te", "1a", 0.1465, 0.055, 0.2764], ["Te", "1a", 0.3651, 0.8526, 0.7408], ["Te", "1a", 0.611, 0.6349, 0.2794], ["S", "1a", 0.9005, 0.3481, 0.7685]], "relaxed_in": "r²SCAN+rVV10", "starting_structure": "a calculated one from the Open Quantum Materials Database"}, "ground_state": {"method": "r²SCAN+rVV10", "program": "dft", "energy_above_hull_meV_per_atom": 42, "band_gap_eV": 1.32, "band_gap_with_spin_orbit_eV": 1.12, "magnetic_order": "none"}, "run_times": {"this_property": ["HSE06 single point with band energies, 2 runs (7 atoms): 21 s (3×3×3 k-mesh, bands at 1 k-point) and 54 s (100 k-points, bands at 5 k-points) on 16 vCPUs (AMD EPYC).", "HSE06+SOC single point with band energies (7 atoms, 3×3×3 k-mesh, bands at 1 k-point): 2.0 min on 16 vCPUs (AMD EPYC).", "Together these used 53 vCPU-minutes."]}}